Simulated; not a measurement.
{"formula": "MoNi3Pt12", "space_group": "P4/mmm", "property": "relaxed structure and formation energy", "method": {"name": "r²SCAN", "program": "our DFT code", "known_error": "On magnetic metals in our tests, it missed measured formation enthalpies by 0.08 eV per atom and volumes by 2% on average. Its competing phases and elements may have used any of our builds. Put on one zero, their energies agreed within 0.13 meV per atom in nine of ten, but about one magnetic run in fifty ended in another state."}, "notes": ["A learned potential took the relaxation's first steps, and DFT finished it. No distortion of lower symmetry was looked for, except any that an order of spins or orbitals brings, so the crystal may be unstable against one.", "The values with spin–orbit coupling rest on a further run, with no atom moved and the spins started along c. All the others leave it out. In our tests on six compounds, our DFT code and VASP differed by 0.01 eV per atom on average in the coupling's effect on the formation energy.", "The hull is built from a list of measured and predicted phases of these elements, in the same method. Most of those were relaxed by a learned potential and then loosely by DFT, which in a few left the potential's cell as it was.", "In our tests the cohesive energies of 22 transition metals missed by 0.4 eV per atom on average, and a compound carries its elements' errors in proportion.", "The states at the Fermi level are averaged over about 0.1 eV.", "A label such as Ni1 counts that element's sites, in the structure's order.", "The formation energy is relative to bcc Mo, ferromagnetic fcc Ni and fcc Pt.", "Our list of phases has no other structure of this formula, so none was compared.", "r²SCAN can give a metal moments that are too large, or that the real one lacks, and can choose the wrong order."], "values": {"formation_energy_eV_per_atom": -0.137, "energy_above_hull_meV_per_atom": 31, "cohesive_energy_eV_per_atom": 5.62, "band_gap_eV": 0.0, "states_at_fermi_level_per_eV_per_atom": 1.04, "unenhanced_sommerfeld_coefficient_mJ_per_K2_per_mol_of_atoms": 2.45, "density_g_per_cm3": 18.66, "volume_Å3_per_atom": 14.53, "magnetic_order": "antiferromagnetic", "kind_of_order_is_decided_in_this_method": true, "net_moment_μB_per_formula_unit": 0.0, "formation_energy_with_spin_orbit_eV_per_atom": -0.127, "band_gap_with_spin_orbit_eV": 0.0, "states_at_fermi_level_with_spin_orbit_per_eV_per_atom": 1.12, "dimensions_of_bonding": 3, "is_polar": false, "nearest_neighbours_Å": {"Ni–Pt": 2.71, "Pt–Pt": 2.72, "Mo–Pt": 2.74}, "neighbours": {"Mo": "12 Pt (4 at 2.74 and 8 at 2.75 Å) [cuboctahedron]", "Ni1 and Ni2": "12 Pt at 2.71 to 2.77 Å [cuboctahedron]", "Pt1": "4 Mo at 2.74 Å and 8 Pt at 2.75 Å [cuboctahedron]", "Pt2 and Pt3": "8 Pt at 2.72 to 2.75 Å and 4 Ni at 2.74 Å [cuboctahedron]", "Pt4": "8 Pt (4 at 2.74 and 4 at 2.75 Å), 2 Mo at 2.75 Å and 2 Ni at 2.77 Å [cuboctahedron]", "Pt5": "4 Ni (2 at 2.71 and 2 at 2.72 Å) and 8 Pt (2 at 2.72, 2 at 2.73 and 4 at 2.74 Å) [cuboctahedron]"}, "shortest_distances_of_other_pairs_Å": {"Ni–Ni": 3.79, "Mo–Mo": 3.88, "Mo–Ni": 3.92}, "lowest_mixture_of_other_formulas": [{"formula": "NiPt2", "space_group": "I4/mmm", "share_of_atoms": 0.562, "formation_energy_eV_per_atom": -0.125, "structure_is_from": "Alexandria"}, {"formula": "MoPt8", "space_group": "I4/mmm", "share_of_atoms": 0.281, "formation_energy_eV_per_atom": -0.194, "structure_is_from": "Alexandria"}, {"formula": "MoPt4", "space_group": "I4/m", "share_of_atoms": 0.156, "formation_energy_eV_per_atom": -0.279, "structure_is_by_analogy": true}], "energy_above_that_mixture_meV_per_atom": 31}, "structure": {"cell": {"a": 3.881, "c": 15.433}, "sites": [["Mo", "1a", 0, 0, 0], ["Ni", "1b", 0, 0, 0.5], ["Ni", "2g", 0, 0, 0.2542], ["Pt", "1c", 0.5, 0.5, 0], ["Pt", "1d", 0.5, 0.5, 0.5], ["Pt", "2h", 0.5, 0.5, 0.2522], ["Pt", "4i", 0, 0.5, 0.1263], ["Pt", "4i", 0, 0.5, 0.3767]], "relaxed_in": "r²SCAN", "before_relaxation": {"source": "a calculated one from the Alexandria database", "space_group": "P4/mmm", "cell": {"a": 3.912, "c": 15.569}, "sites": [["Mo", "1a", 0, 0, 0], ["Ni", "1b", 0, 0, 0.5], ["Ni", "2g", 0, 0, 0.2552], ["Pt", "1c", 0.5, 0.5, 0], ["Pt", "1d", 0.5, 0.5, 0.5], ["Pt", "2h", 0.5, 0.5, 0.2521], ["Pt", "4i", 0, 0.5, 0.1262], ["Pt", "4i", 0, 0.5, 0.3765]]}}, "run_times": {"relaxation_and_ground_state": ["The learned potential PET-OMat, first guess at the structure, which DFT may not use (16 atoms): 8 s on 4 vCPUs (AMD EPYC).", "Our DFT code, r²SCAN single point, 3 runs (16 atoms): from 29 s (243 k-points, light settings) to 68 s (200 k-points, spin-polarised, light settings) on 4 vCPUs (Intel Xeon), summing to 2.2 min.", "Our DFT code, r²SCAN single point, 11 runs (spin-polarised): from 14 s (16 atoms, 243 k-points, light settings) to 1.9 min (32 atoms, 432 k-points) on 16 vCPUs (Intel Xeon), summing to 9.6 min.", "Our DFT code, r²SCAN relaxation, 2 runs (spin-polarised): 27 s (16 atoms, 196 k-points, 4 steps) and 3.7 min (32 atoms, 432 k-points, 5 steps) on 16 vCPUs (Intel Xeon).", "Our DFT code, r²SCAN single point, 5 runs (spin-polarised, light settings): from 33 s to 3.7 min (both of those: 16 atoms, 243 k-points) on 16 vCPUs (Intel Xeon), summing to 9.4 min.", "Our DFT code, r²SCAN single point with band energies (32 atoms, 432 k-points, bands at 69 k-points, spin-polarised): 3.5 min on 16 vCPUs (Intel Xeon).", "Our DFT code, r²SCAN single point with density of states (32 atoms, 50 k-points, 400-point k-mesh for the density of states, spin-polarised): 73 s on 16 vCPUs (Intel Xeon).", "Our DFT code, r²SCAN+SOC single point with density of states (32 atoms, 50 k-points, 400-point k-mesh for the density of states): 8.8 min on 16 vCPUs (Intel Xeon).", "Together these used 9.9 vCPU-hours."]}}